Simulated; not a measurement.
{"formula": "LaNiIn5", "space_group": "P4/mmm", "property": "optical response and colour of a metal", "method": {"name": "r²SCAN", "program": "dft", "known_error": "In our tests on 21 metals, its reflectance near 633 nm missed the measured one by 4 percentage points in the median, but by 19 to 28 in copper, TiN and AuAl₂, and in an earlier test by 38 in VN."}, "notes": ["The spectrum is that of independent particles, without local fields or spin–orbit coupling. The free electrons' damping isn't calculated, but taken as 0.1 eV. The transitions between bands are smeared by 0.1 eV, and their lifetimes, which would smooth peaks and dips, are left out.", "A reflectance is a flat surface's at normal incidence, and the colour is that of its mirror reflection in daylight. They and ε are means over polarisations. The film is free-standing and has that mean ε, and the sunlight is AM1.5G. The sphere is far smaller than the wavelength, and a value for a range is a mean over photon energy.", "r²SCAN misplaces the f levels of La, so the transitions from or to them are unreliable.", "The lowest plasmon is taken as the first energy at which ε₁ rises through zero with an ε₂ under 2, or under 5 if that zero is sharp. The strongest peak of energy loss can lie far higher. Over 8 eV ε₁ often grazes zero, so the plasmon can be many eV wide, and another zero could have counted. Its energy hasn't been tested against measurement."], "values": {"unscreened_plasma_energy_of_free_electrons_eV": 5.1, "least_unscreened_plasma_energy_over_polarisations_eV": 4.41, "polarisation_of_plasmon_and_onset": "across c", "lowest_plasmon_eV": 12.16, "interband_onset_eV": null, "reflectance_percent": {"450 nm": 63, "550 nm": 65, "633 nm": 65, "650 nm": 65}, "permittivity_at_633_nm": {"ε1": -8.8, "ε2": 28}, "interband_ε2": {"0.5 eV": 55, "0.75 eV": 42, "1 eV": 35, "1.25 eV": 30, "1.5 eV": 33, "2 eV": 27, "3 eV": 12, "5 eV": 7.8}, "plasmonic_quality_−ε1/ε2_at_633_nm": 0.31, "colour_CIELAB": {"L*": 85, "a*": -2, "b*": 2, "C*": 2}, "sunlight_absorbed_by_an_opaque_piece_percent": 34, "daylight_through_a_10_nm_film_percent": 17, "width_of_hyperbolic_range_eV": 0.0, "absorption_of_a_small_sphere_in_water_um2_per_um3": {"400 to 700 nm": 14, "700 to 1350 nm": 4.3}, "mean_interband_ε2_from_800_to_2500_nm": 37}, "structure": {"cell": {"a": 4.659, "c": 7.648}, "sites": [["La", "1a", 0, 0, 0], ["Ni", "1b", 0, 0, 0.5], ["In", "1c", 0.5, 0.5, 0], ["In", "4i", 0, 0.5, 0.3115]], "relaxed_in": "r²SCAN", "starting_structure": "a calculated one from the Alexandria database"}, "ground_state": {"method": "r²SCAN", "program": "dft", "energy_above_hull_meV_per_atom": 4, "magnetic_order": "none"}, "notes_on_the_results": {"notes": ["The free electrons' plasma energy is 5.10 eV (5.4 across c and 4.4 along c). The plasmon is given for light polarised across c, where the crystal conducts best. With the transitions between bands, the lowest plasmon lies at 12.16 eV, where that polarisation's ε₁ rises through zero and ε₂, with the free electrons' part, is 0.37.", "For light polarised across c, the ε₂ of the transitions between bands is already over 1 at 0.3 eV, the lowest energy that is looked at, so no onset is given. A clear window, in which it stays under 1 just above the plasmon, is looked for only where the plasmon lies under 5 eV.", "At 633 nm, depending on the polarisation, it reflects 64% across c and 67% along c, a contrast of 3 points.", "The absorption of a small sphere of it in water has no strong, clear peak between 0.5 and 5 eV, but rises to 69 μm² per μm³ by 5 eV. The sphere's plasmon needs ε₁ near −3.5 and a small ε₂.", "From 1.12 eV to 1.51 eV, ε₁ is negative for one polarisation and positive for another. But to count as hyperbolic it has to be larger in size than ε₂ in both, and no such range is 0.05 eV wide. Within that stretch it comes nearest at 1.32 eV, where ε is −7.8 + 27i across c and 9.0 + 40i along c."]}, "run_times": {"this_property": ["r²SCAN single point with independent-particle optics (7 atoms, 384 k-points, 192-point k-mesh for the optics, 113 bands, k·p interpolation between the k-points): 91 s on 4 vCPUs (AMD EPYC)."]}}